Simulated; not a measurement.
{"formula": "Pb(HF)2(AsF6)2", "space_group": "P-1", "property": "electric field gradients and quadrupole couplings", "method": {"name": "r²SCAN+rVV10", "program": "dft", "known_error": "In our tests on 74 crystals, 83 quadrupole couplings of various elements lay typically 10% from the measured ones, and within 25% four times in five, though small ones can be far off."}, "notes": ["The gradients are for atoms at rest. Vzz is the tensor's principal value of largest size. A coupling is the size of eQVzz/h, for the isotope's tabulated quadrupole moment Q (Stone, IAEA, INDC(NDS)-0833, 2021). A site's number counts its element's sites in the structure's order.", "Spin–orbit coupling is left out, which can move the gradients at and beside Pb. In our tests it moved some heavy elements' by next to nothing, and Bi's in Bi₂Se₃ by over half.", "We haven't compared a gradient at Pb with measurement, so the known error doesn't cover it.", "Our tests had no ²H.", "The remaining notes are on the crystal's structure and ground state.", "Without spin–orbit coupling, the gap in r²SCAN+rVV10 of a halide of Tl or Pb is typically about 10% too narrow.", "With spin–orbit coupling a gap in r²SCAN+rVV10 is usually too narrow, so it needn't be nearer the real one than the gap without."], "caution": "Some of these results are doubtful; see the notes after them.", "values": {"sites": {"Pb": {"Vzz_1e21_V_per_m2": -6.3, "asymmetry": 0.12}, "As": {"Vzz_1e21_V_per_m2": 2.75, "asymmetry": 0.88, "Vzz_axis": "towards a neighbouring F", "isotope": "75As", "quadrupole_coupling_size_MHz": 20.7, "highest_NQR_line_MHz": 11.6}, "H": {"Vzz_1e21_V_per_m2": 3.68, "asymmetry": 0.01, "isotope": "2H", "quadrupole_coupling_size_MHz": 0.254, "highest_NQR_line_MHz": 0.191}, "F1": {"Vzz_1e21_V_per_m2": 18.9, "asymmetry": 0.21}, "F2": {"Vzz_1e21_V_per_m2": 21.7, "asymmetry": 0.02}, "F3": {"Vzz_1e21_V_per_m2": 22.1, "asymmetry": 0.12}, "F4": {"Vzz_1e21_V_per_m2": 17.9, "asymmetry": 0.15}, "F5": {"Vzz_1e21_V_per_m2": 18.8, "asymmetry": 0.19}, "F6": {"Vzz_1e21_V_per_m2": 18.3, "asymmetry": 0.19}, "F7": {"Vzz_1e21_V_per_m2": 21.1, "asymmetry": 0.04}}}, "structure": {"cell": {"a": 4.939, "b": 7.298, "c": 7.568, "alpha": 94.89, "beta": 78.79, "gamma": 76.38}, "sites": [["Pb", "1a", 0, 0, 0], ["As", "2i", 0.3822, 0.3241, 0.259], ["H", "2i", 0.0927, 0.3516, 0.799], ["F", "2i", 0.0797, 0.4268, 0.1764], ["F", "2i", 0.1783, 0.3158, 0.4648], ["F", "2i", 0.1826, 0.2227, 0.8054], ["F", "2i", 0.3403, 0.0969, 0.1784], ["F", "2i", 0.3055, 0.7997, 0.6835], ["F", "2i", 0.4059, 0.6891, 0.9614], ["F", "2i", 0.4322, 0.5413, 0.3203]], "relaxed_in": "r²SCAN+rVV10", "starting_structure": "a guess, made by putting other elements into another crystal's structure, and relaxing or resizing it with learned potentials"}, "ground_state": {"method": "r²SCAN+rVV10", "program": "dft", "energy_above_hull_meV_per_atom": 15, "magnetic_order": "none"}, "notes_on_the_results": {"notes": ["By Löwdin's projections, As's p orbital along the axis of Vzz holds 0.56 electrons, and the two across it 0.56 each on average. These counts move charge from anions to cations, so they compare only between sites with like neighbours, and to about 0.03 electron. In our tests an imbalance of under 0.2 electron followed the gradient poorly.", "Where the asymmetry is near 1, Vzz's sign and axis say little.", "The remaining notes are on the crystal's structure and ground state.", "The crystal's relaxation moved far from the starting structure."]}, "run_times": {"this_property": ["r²SCAN+rVV10 single point with electric field gradients (19 atoms, 168 k-points): 13 s on 16 vCPUs (AMD EPYC).", "r²SCAN+rVV10 single point (19 atoms, 168 k-points): 16 s on 16 vCPUs (AMD EPYC).", "Together these used 7.7 vCPU-minutes."]}}